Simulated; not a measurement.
{"formula": "Sc2Ni2Ga", "space_group": "C2/c", "property": "Bader charges", "method": {"name": "r²SCAN, with Bader's analysis of the density", "program": "our DFT code", "known_error": "In our tests on over 100 crystals, our DFT code's and VASP's mean charges of an element differed by 0.01 e in the median, and by about 0.3 e at most, in perchlorates, where our DFT code's match a calculation with all the electrons."}, "notes": ["A Bader charge is not an oxidation state: in a salt it's usually smaller, and in an alloy it also counts how the atoms share the space.", "Our own script averages the atoms' charges, and gives any maximum of the density on a bond between two like atoms of a non-metal or metalloid to those atoms.", "Electrons between the atoms, as in an electride, count as an atom's unless the density has a maximum there."], "caution": "The crystal's structure or ground state is in some doubt; see the notes after the results.", "values": {"mean_charges_e": {"Sc": 1.51, "Ni": -1.16, "Ga": -0.69}, "mean_basin_volumes_Å3": {"Sc": 11.4, "Ni": 18.2, "Ga": 19.5}}, "structure": {"cell": {"a": 8.857, "b": 4.998, "c": 7.369, "beta": 104.84}, "sites": [["Sc", "8f", 0.1494, 0.1569, 0.1482], ["Ni", "8f", 0.134, 0.3591, 0.5006], ["Ga", "4e", 0, 0.6658, 0.25]], "relaxed_in": "r²SCAN", "starting_structure": "a calculated one from the Alexandria database"}, "ground_state": {"method": "r²SCAN", "program": "our DFT code", "energy_above_hull_meV_per_atom": 8, "magnetic_order": "none"}, "notes_on_the_results": {"notes": ["The remaining notes are on the crystal's structure and ground state.", "The crystal lies 8 meV per atom above another structure of this formula, one built by analogy with a form of Y₂Ni₂Ga, in space group Immm."]}, "run_times": {"this_property": ["Our DFT code, r²SCAN single point with Bader charges (10 atoms, 576 k-points): 16 s on 16 vCPUs (AMD EPYC)."]}}